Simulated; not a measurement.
{"formula": "Ti4ZnC2", "space_group": "Cmcm", "property": "electric field gradients and quadrupole couplings", "method": {"name": "r²SCAN", "program": "dft", "known_error": "In our tests on 74 crystals, 83 quadrupole couplings of various elements lay typically 10% from the measured ones, and within 25% four times in five, though small ones can be far off."}, "notes": ["The gradients are for atoms at rest. Vzz is the tensor's principal value of largest size. A coupling is the size of eQVzz/h, for the isotope's tabulated quadrupole moment Q (Stone, IAEA, INDC(NDS)-0833, 2021). A site's number counts its element's sites in the structure's order."], "caution": "Some of these results are doubtful; see the notes after them.", "values": {"sites": {"Ti1": {"Vzz_1e21_V_per_m2": 6.66, "asymmetry": 0.2, "isotope": "49Ti", "quadrupole_coupling_size_MHz": 39.8, "highest_NQR_line_MHz": 8.49}, "Ti2": {"Vzz_1e21_V_per_m2": -4.74, "asymmetry": 0.79, "isotope": "49Ti", "quadrupole_coupling_size_MHz": 28.3, "highest_NQR_line_MHz": 5.66}, "Ti3": {"Vzz_1e21_V_per_m2": 1.79, "asymmetry": 0.39, "isotope": "49Ti", "quadrupole_coupling_size_MHz": 10.7, "highest_NQR_line_MHz": 2.26}, "Zn": {"Vzz_1e21_V_per_m2": -2.37, "asymmetry": 0.75, "Vzz_axis": "along c", "isotope": "67Zn", "quadrupole_coupling_size_MHz": 7.0, "highest_NQR_line_MHz": 1.93}, "C": {"Vzz_1e21_V_per_m2": 0.34, "asymmetry": 0.46}}}, "structure": {"cell": {"a": 3.143, "b": 10.46, "c": 11.013}, "sites": [["Ti", "4a", 0, 0, 0], ["Ti", "4c", 0, 0.4197, 0.25], ["Ti", "8f", 0, 0.2584, 0.605], ["Zn", "4c", 0, 0.1125, 0.25], ["C", "8f", 0, 0.3651, 0.0591]], "relaxed_in": "r²SCAN", "starting_structure": "a calculated one from the Alexandria database"}, "ground_state": {"method": "r²SCAN", "program": "dft", "energy_above_hull_meV_per_atom": 41, "magnetic_order": "none"}, "notes_on_the_results": {"notes": ["At Ti1, Ti2, Ti3 and C, a coarser mesh of k-points may change the gradient by up to a quarter, or by 0.04 × 10²¹ V/m² where it is small."]}, "run_times": {"this_property": ["r²SCAN single point with electric field gradients, 2 runs (14 atoms): 9 s (576 k-points) and 19 s (1,200 k-points) on 16 vCPUs (AMD EPYC)."]}}